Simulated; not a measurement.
{"formula": "Zn2VWO6", "space_group": "P2_1/c", "property": "band gap", "method": {"name": "HSE06, without phonons or spin–orbit coupling", "program": "dft", "known_error": "In our tests on 44 magnetic insulators of 3d metals, HSE06 missed the measured gap, mostly an edge of absorption, by 0.7 eV on average, and was usually too wide."}, "notes": ["Spin–orbit coupling, which is left out, may change this gap.", "An atomic sphere holds only a third to three quarters of a 4d or 5d ion's spin.", "Coordinates of k are in the reciprocal axes of the conventional cell.", "The remaining notes are on the crystal's structure and ground state.", "The gap in r²SCAN+U may be too narrow, but a U on Mo or W can also open a gap in a crystal that is really a metal.", "The magnetic orders were compared without spin–orbit coupling, which is strong on W, and can change which is lowest.", "r²SCAN+U can choose the wrong magnetic order, or give one to a crystal that really has none."], "caution": "Some of these results are doubtful; see the notes after them.", "values": {"band_gap_eV": 1.12, "gap_type": "indirect", "valence_top_at": "zone-boundary point k = (0, 0.5, 0)", "conduction_bottom_at": "Γ", "least_direct_gap_eV": 1.38, "least_direct_gap_at": "zone-boundary point k = (0, 0, 0.5)", "band_gap_with_spin_orbit_eV": null, "sizes_of_the_largest_moments_within_atomic_spheres_μB": {"V": 1.55, "W": 0.41}}, "structure": {"cell": {"a": 5.198, "b": 5.182, "c": 9.258, "beta": 124.14}, "sites": [["Zn", "4e", 0.2594, 0.0274, 0.7469], ["V", "2a", 0, 0, 0], ["W", "2d", 0.5, 0, 0.5], ["O", "4e", 0.1049, 0.1783, 0.4342], ["O", "4e", 0.2738, 0.6853, 0.4353], ["O", "4e", 0.3669, 0.0848, 0.252]], "relaxed_in": "r²SCAN+U (U = 1 eV on V and 3 eV on W)", "starting_structure": "a calculated one from the Alexandria database"}, "ground_state": {"method": "r²SCAN+U", "program": "dft", "energy_above_hull_meV_per_atom": 90, "band_gap_eV": 1.02, "band_gap_with_spin_orbit_eV": 1.0, "magnetic_order": "antiferromagnetic"}, "notes_on_the_results": {"notes": ["HSE06 can hold up moments and open a false gap in a compound of a 4d or 5d metal that is really a metal, as many ruthenates and molybdates are.", "HSE06 with spin–orbit coupling isn't set up here for magnets. The change that the coupling makes in r²SCAN+U would leave a gap of 1.10 eV, but what it does to this partly filled shell there needn't hold in HSE06.", "The remaining notes are on the crystal's structure and ground state.", "The lowest calculated mixture of competing phases rests on the fitted energy of W, with which that metal's compounds are usually off by 0.1 eV for each of its atoms, and seldom by over 0.3. Alloys and other metal-rich compounds of W are left out in r²SCAN+U, and one of them might lower the mixture."]}, "run_times": {"this_property": ["HSE06 single point with band energies, 2 runs (20 atoms, 32 k-points, bands at 5 k-points, spin-polarised): 60 to 83 s each on 16 vCPUs (AMD EPYC).", "PBEsol+U single point, 2 runs (20 atoms, 18 k-points, spin-polarised): 9 to 11 s each on 4 vCPUs (AMD EPYC).", "PBEsol+U search for the lowest filling of the orbitals (20 atoms, 18 k-points, spin-polarised, light settings): 77 s on 4 vCPUs (AMD EPYC).", "Together these used 45 vCPU-minutes."]}}